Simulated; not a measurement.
{"formula": "ThOs4P12", "space_group": "Im-3", "property": "refractive index and optical absorption", "method": {"name": "r²SCAN by independent particles, moved to HSE06's gap, without excitons, local fields, phonons or spin–orbit coupling", "program": "dft", "known_error": "In our tests on 54 crystals with direct gaps over 1.2 eV, it missed the refractive index measured below the gap by 3% on average, while Abbe numbers were about a quarter too high, and absorption near the edge was often only half the measured."}, "notes": ["If p, d or f levels of Os form a band edge, spin–orbit coupling mixes them, which can brighten a weak or forbidden transition, though not one that parity forbids.", "The onsets share the error of HSE06's gap. In our tests on 13 compounds of Ru, Rh or Os without moments, to which it gave under 2.3 eV, HSE06's gap was always wider than the measured one, by 0.35 eV on average.", "Coordinates of k are in the reciprocal axes of the conventional cell."], "caution": "Some of these results are doubtful; see the notes after them.", "values": {"refractive_index_at_long_wavelengths": 4.01, "electronic_permittivity": 16.1, "refractive_index_at_589_nm": 5.14, "abbe_number": null, "onset_of_direct_absorption_at_1_per_μm_eV": 1.73, "onset_above_band_gap_eV": 1.02, "onset_of_direct_absorption_at_10_per_μm_eV": 2.1, "direct_absorption_at_589_nm_per_μm": 11, "efficiency_of_an_ideal_solar_cell_0.5_μm_thick_by_direct_absorption_percent": 8.6}, "structure": {"cell": {"a": 8.102}, "sites": [["Th", "2a", 0, 0, 0], ["Os", "8c", 0.25, 0.25, 0.25], ["P", "24g", 0, 0.1436, 0.3551]], "relaxed_in": "r²SCAN", "starting_structure": "a calculated one from the Alexandria database"}, "ground_state": {"method": "r²SCAN", "program": "dft", "energy_above_hull_meV_per_atom": 0, "magnetic_order": "none"}, "notes_on_the_results": {"notes": ["Every transition is moved up by 0.37 eV, which makes the least direct gap 1.23 eV, as in HSE06. The band gap in HSE06 is 0.71 eV, and without phonons nothing is absorbed between the two.", "The transition across r²SCAN's least direct gap, at a point near k = (0.08, 0, 0), is forbidden or nearly so: its Kane energy 2|p|²/m is under 0.01 eV. The first transition at that point whose mean Kane energy is 1 eV or more lies 0.59 eV higher.", "Direct absorption that is under 1 per μm, but can still matter in a thick piece, begins at the least direct gap of 1.23 eV.", "Up to 8 eV, the mean ε₂, smoothed by 0.1 eV, has peaks of 16 at 3.1 eV and 21 at 4.9 eV.", "Light of 589 nm lies above the direct gap, so the index there is the real part of a complex one, which we haven't tested and which can change fast with the wavelength. The index doesn't rise from 656 nm to 486, where it is 4.80 and 4.54, so it has no Abbe number.", "Sunlight (AM1.5G) offers 60.3 mA/cm² above the band gap of 0.71 eV, of which a film 500 nm thick on a mirror, with no reflection at its front, absorbs 23.0 by direct transitions. With only the radiative loss of a perfect absorber with that gap, a film's efficiency would be 8.6%. With so indirect a gap a real film also absorbs with a phonon's help, as silicon does, and could be far more efficient.", "Spin–orbit coupling, which is left out, narrows the least direct gap by 0.21 eV, and may move the onsets by as much.", "The remaining notes are on the crystal's structure and ground state.", "In r²SCAN, a gap as narrow as this crystal's is often half the real one, or less."]}, "run_times": {"this_property": ["HSE06 single point with band energies (17 atoms, 4×4×4 k-mesh, bands at 1 k-point): 15 s on 16 vCPUs (AMD EPYC).", "r²SCAN single point with independent-particle optics (17 atoms, 5×5×5 k-mesh, 156 bands, k·p interpolation between the k-points): 46 s on 4 vCPUs (Intel Xeon).", "r²SCAN single point with independent-particle optics (17 atoms, 5×5×5 k-mesh, 1 k-point for the optics, 55 empty bands): 20 s on 4 vCPUs (Intel Xeon).", "Together these used 8.4 vCPU-minutes."]}}